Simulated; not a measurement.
{"material": "amorphous La₀.₇Si₀.₃O₁.₄₁N₀.₁₆ on GaN", "family": "amorphous insulators on GaN and silicon carbide", "design": {"channel": "GaN", "host": "La", "guest": "Si", "share": 0.3, "nitrogen": 0.1}, "what": "one periodic stack of amorphous La₀.₇Si₀.₃O₁.₄₁N₀.₁₆ and GaN(0001), with two interfaces", "formula": "Ga120La28H18N128O63Si12", "method": "Quenched from the melt with the learned potential PET-MAD, and partly relaxed in r²SCAN with the channel's inner planes held. The barriers use this stack's line-up, HSE06 edges for the channel, and dielectric-dependent PBE0 edges for the vibrating glass. The channel is two mirrored halves, whose backs are capped with hydrogen and face each other across a gap.", "check_against_measurements": {"summary": "Barriers for holes were compared with 18 photoemission values from three groups, mostly of simple oxides on GaN. A change of insulator within one group's values was 0.63 eV off, against 1.03 eV for predicting no change, but among the metal oxides alone it was hardly better than predicting no change. Barriers for electrons failed the same check (1.6 eV off, no better than no change), and oxynitrides, the interface's own dipole and the other properties are unchecked.", "properties": {"barrier for holes": {"bar": "missed, with an error in a change of 0.63 eV, where 0.5 was allowed and predicting no change gives 1.03", "least_change_taken_as_resolved": "0.65 eV"}}, "failed": {"barrier for electrons": "an error in a change of 1.63 eV, against a bar of 0.50 and 1.60 for predicting no change"}}, "known_limit": "Against 12 measured cases on GaN and SiC, ten of this method's conduction edges were within about 0.8 eV, as often high as low. MgO's was about 3 eV too low, and that of an oxide of Al and Ti 1.5 eV too high. So a change in the barrier for electrons between insulators was no better than predicting none.", "caveats": ["By our own rule, a cell is partly crystallised if its cations' strongest Bragg peak is over half a perfect crystal's. Glassy ones have 0.15 to 0.4 of it, and some lie between.", "The hybrid's gaps of these glasses can miss those of real films by about 2 eV either way. Silica's is 9.9 eV against a measured 8.9 (Afanas'ev and Stesmans, 2000), and MgO's barriers on GaN are 2.3 eV for holes and 0.1 for electrons, against a measured 1.2 and 2.8 (Supardan and colleagues, 2019)."], "against_photoemission": "This very pair wasn't compared. In the check's La₂O₃ on GaN, the barrier for holes is 0.97 eV below one group's measured value. Nitrogen moves the valence edge, and this design may miss by another amount.", "quench_ps": 13.8, "partly_crystallised": false, "strongest_bragg_peak_of_the_cations": 0.212, "barriers_ev": {"electrons": 2.308, "holes": -0.131}, "r2scan_gap_at_one_k_point_ev": 1.116, "largest_force_left_ev_angstrom": 0.173, "structure_from_learned_potential": {"lattice_angstrom": [[9.567, 5.524, 0.0], [-9.567, 5.524, 0.0], [0.0, 0.0, 47.408]], "sites_fractional": [["Ga", 0.0041, 0.4998, 0.5843], ["Ga", 0.175, 0.8307, 0.5938], ["Ga", 0.0022, 0.9971, 0.5889], ["Ga", 0.1706, 0.3312, 0.5935], ["Ga", 0.3504, 0.6641, 0.5949], ["Ga", 0.3359, 0.1645, 0.5892], ["Ga", 0.5073, 0.4984, 0.5896], ["Ga", 0.6742, 0.8337, 0.5896], ["Ga", 0.5012, 0.9986, 0.5929], ["Ga", 0.6665, 0.3276, 0.5908], ["Ga", 0.8369, 0.6643, 0.5944], ["Ga", 0.8328, 0.1588, 0.5903], ["N", 0.178, 0.6636, 0.5802], ["N", 0.335, 0.9957, 0.5779], ["N", 0.1692, 0.1667, 0.5781], ["N", 0.3363, 0.4967, 0.5788], ["N", 0.503, 0.8336, 0.579], ["N", 0.5041, 0.3318, 0.5769], ["N", 0.6747, 0.6655, 0.5773], ["N", 0.8375, 0.999, 0.5757], ["N", 0.6683, 0.1622, 0.5782], ["N", 0.8343, 0.4963, 0.5785], ["N", 0.0061, 0.8284, 0.5792], ["N", 0.0016, 0.3299, 0.5792], ["Ga", 0.1709, 0.6691, 0.5369], ["Ga", 0.3336, 0.9991, 0.5369], ["Ga", 0.1671, 0.167, 0.5367], ["Ga", 0.3335, 0.5, 0.5374], ["Ga", 0.5001, 0.8337, 0.5374], ["Ga", 0.5004, 0.3334, 0.5361], ["Ga", 0.6683, 0.6668, 0.5366], ["Ga", 0.8334, 0.9994, 0.5356], ["Ga", 0.6662, 0.1654, 0.5369], ["Ga", 0.8313, 0.5, 0.5364], ["Ga", 0.0006, 0.8318, 0.5375], ["Ga", 0.0004, 0.3308, 0.5364], ["N", 0.0, 0.5, 0.5235], ["N", 0.1667, 0.8333, 0.5235], ["N", 0.0, 0.0, 0.5235], ["N", 0.1667, 0.3333, 0.5235], ["N", 0.3333, 0.6667, 0.5235], ["N", 0.3333, 0.1667, 0.5235], ["N", 0.5, 0.5, 0.5235], ["N", 0.6667, 0.8333, 0.5235], ["N", 0.5, 0.0, 0.5235], ["N", 0.6667, 0.3333, 0.5235], ["N", 0.8333, 0.6667, 0.5235], ["N", 0.8333, 0.1667, 0.5235], ["Ga", 0.0, 0.5, 0.4823], ["Ga", 0.1667, 0.8333, 0.4823], ["Ga", 0.0, 0.0, 0.4823], ["Ga", 0.1667, 0.3333, 0.4823], ["Ga", 0.3333, 0.6667, 0.4823], ["Ga", 0.3333, 0.1667, 0.4823], ["Ga", 0.5, 0.5, 0.4823], ["Ga", 0.6667, 0.8333, 0.4823], ["Ga", 0.5, 0.0, 0.4823], ["Ga", 0.6667, 0.3333, 0.4823], ["Ga", 0.8333, 0.6667, 0.4823], ["Ga", 0.8333, 0.1667, 0.4823], ["N", 0.1667, 0.6667, 0.4688], ["N", 0.3333, 1.0, 0.4688], ["N", 0.1667, 0.1667, 0.4688], ["N", 0.3333, 0.5, 0.4688], ["N", 0.5, 0.8333, 0.4688], ["N", 0.5, 0.3333, 0.4688], ["N", 0.6667, 0.6667, 0.4688], ["N", 0.8333, 1.0, 0.4688], ["N", 0.6667, 0.1667, 0.4688], ["N", 0.8333, 0.5, 0.4688], ["N", 0.0, 0.8333, 0.4688], ["N", 1.0, 0.3333, 0.4688], ["Ga", 0.1667, 0.6667, 0.4275], ["Ga", 0.3333, 1.0, 0.4275], ["Ga", 0.1667, 0.1667, 0.4275], ["Ga", 0.3333, 0.5, 0.4275], ["Ga", 0.5, 0.8333, 0.4275], ["Ga", 0.5, 0.3333, 0.4275], ["Ga", 0.6667, 0.6667, 0.4275], ["Ga", 0.8333, 1.0, 0.4275], ["Ga", 0.6667, 0.1667, 0.4275], ["Ga", 0.8333, 0.5, 0.4275], ["Ga", 0.0, 0.8333, 0.4275], ["Ga", 1.0, 0.3333, 0.4275], ["N", 0.0, 0.5, 0.414], ["N", 0.1667, 0.8333, 0.414], ["N", 0.0, 0.0, 0.414], ["N", 0.1667, 0.3333, 0.414], ["N", 0.3333, 0.6667, 0.414], ["N", 0.3333, 0.1667, 0.414], ["N", 0.5, 0.5, 0.414], ["N", 0.6667, 0.8333, 0.414], ["N", 0.5, 0.0, 0.414], ["N", 0.6667, 0.3333, 0.414], ["N", 0.8333, 0.6667, 0.414], ["N", 0.8333, 0.1667, 0.414], ["Ga", 0.0, 0.5, 0.3727], ["Ga", 0.1667, 0.8333, 0.3727], ["Ga", 0.0, 0.0, 0.3727], ["Ga", 0.1667, 0.3333, 0.3727], ["Ga", 0.3333, 0.6667, 0.3727], ["Ga", 0.3333, 0.1667, 0.3727], ["Ga", 0.5, 0.5, 0.3727], ["Ga", 0.6667, 0.8333, 0.3727], ["Ga", 0.5, 0.0, 0.3727], ["Ga", 0.6667, 0.3333, 0.3727], ["Ga", 0.8333, 0.6667, 0.3727], ["Ga", 0.8333, 0.1667, 0.3727], ["N", 0.1667, 0.6667, 0.3592], ["N", 0.3333, 1.0, 0.3592], ["N", 0.1667, 0.1667, 0.3592], ["N", 0.3333, 0.5, 0.3592], ["N", 0.5, 0.8333, 0.3592], ["N", 0.5, 0.3333, 0.3592], ["N", 0.6667, 0.6667, 0.3592], ["N", 0.8333, 1.0, 0.3592], ["N", 0.6667, 0.1667, 0.3592], ["N", 0.8333, 0.5, 0.3592], ["N", 0.0, 0.8333, 0.3592], ["N", 1.0, 0.3333, 0.3592], ["H", 0.3333, 1.0, 0.3377], ["H", 0.1667, 0.1667, 0.3377], ["H", 0.3333, 0.5, 0.3377], ["H", 0.5, 0.8333, 0.3377], ["H", 0.6667, 0.6667, 0.3377], ["H", 0.6667, 0.1667, 0.3377], ["H", 0.8333, 0.5, 0.3377], ["H", 0.0, 0.8333, 0.3377], ["H", 1.0, 0.3333, 0.3377], ["Ga", 0.0245, 0.5159, 0.9996], ["Ga", 0.1709, 0.8358, 0.0115], ["Ga", 0.0008, 0.0029, 0.9983], ["Ga", 0.1709, 0.3332, 0.0009], ["Ga", 0.3113, 0.6582, 0.0005], ["Ga", 0.3301, 0.1572, 0.9968], ["Ga", 0.4991, 0.4998, 0.9981], ["Ga", 0.6648, 0.83, 0.9984], ["Ga", 0.5048, 0.9995, 0.9987], ["Ga", 0.6716, 0.3319, 0.0007], ["Ga", 0.8393, 0.6654, 0.997], ["Ga", 0.8362, 0.1676, 0.9993], ["N", 0.1661, 0.6712, 0.0198], ["N", 0.341, 0.0021, 0.0139], ["N", 0.1689, 0.1638, 0.013], ["N", 0.3358, 0.5022, 0.0136], ["N", 0.4925, 0.8265, 0.0116], ["N", 0.4988, 0.3297, 0.011], ["N", 0.6714, 0.6644, 0.0117], ["N", 0.8329, 0.9979, 0.0128], ["N", 0.6676, 0.1645, 0.0142], ["N", 0.8429, 0.5011, 0.0116], ["N", 0.0009, 0.8351, 0.0128], ["N", 0.0038, 0.3368, 0.0131], ["Ga", 0.1666, 0.6646, 0.0589], ["Ga", 0.3382, 0.0042, 0.0559], ["Ga", 0.1671, 0.1661, 0.0543], ["Ga", 0.3342, 0.5003, 0.0547], ["Ga", 0.4989, 0.8323, 0.0538], ["Ga", 0.4995, 0.3332, 0.0536], ["Ga", 0.667, 0.6662, 0.0537], ["Ga", 0.833, 0.9999, 0.0542], ["Ga", 0.6673, 0.1665, 0.0549], ["Ga", 0.8354, 0.5007, 0.0539], ["Ga", 0.9963, 0.8333, 0.0554], ["Ga", 0.0001, 0.3336, 0.0545], ["N", 0.0, 0.5, 0.0683], ["N", 0.1667, 0.8333, 0.0683], ["N", 0.0, 0.0, 0.0683], ["N", 0.1667, 0.3333, 0.0683], ["N", 0.3333, 0.6667, 0.0683], ["N", 0.3333, 0.1667, 0.0683], ["N", 0.5, 0.5, 0.0683], ["N", 0.6667, 0.8333, 0.0683], ["N", 0.5, 0.0, 0.0683], ["N", 0.6667, 0.3333, 0.0683], ["N", 0.8333, 0.6667, 0.0683], ["N", 0.8333, 0.1667, 0.0683], ["Ga", 0.0, 0.5, 0.1096], ["Ga", 0.1667, 0.8333, 0.1096], ["Ga", 0.0, 0.0, 0.1096], ["Ga", 0.1667, 0.3333, 0.1096], ["Ga", 0.3333, 0.6667, 0.1096], ["Ga", 0.3333, 0.1667, 0.1096], ["Ga", 0.5, 0.5, 0.1096], ["Ga", 0.6667, 0.8333, 0.1096], ["Ga", 0.5, 0.0, 0.1096], ["Ga", 0.6667, 0.3333, 0.1096], ["Ga", 0.8333, 0.6667, 0.1096], ["Ga", 0.8333, 0.1667, 0.1096], ["N", 0.1667, 0.6667, 0.1231], ["N", 0.3333, 1.0, 0.1231], ["N", 0.1667, 0.1667, 0.1231], ["N", 0.3333, 0.5, 0.1231], ["N", 0.5, 0.8333, 0.1231], ["N", 0.5, 0.3333, 0.1231], ["N", 0.6667, 0.6667, 0.1231], ["N", 0.8333, 1.0, 0.1231], ["N", 0.6667, 0.1667, 0.1231], ["N", 0.8333, 0.5, 0.1231], ["N", 0.0, 0.8333, 0.1231], ["N", 1.0, 0.3333, 0.1231], ["Ga", 0.1667, 0.6667, 0.1643], ["Ga", 0.3333, 1.0, 0.1643], ["Ga", 0.1667, 0.1667, 0.1643], ["Ga", 0.3333, 0.5, 0.1643], ["Ga", 0.5, 0.8333, 0.1643], ["Ga", 0.5, 0.3333, 0.1643], ["Ga", 0.6667, 0.6667, 0.1643], ["Ga", 0.8333, 1.0, 0.1643], ["Ga", 0.6667, 0.1667, 0.1643], ["Ga", 0.8333, 0.5, 0.1643], ["Ga", 0.0, 0.8333, 0.1643], ["Ga", 1.0, 0.3333, 0.1643], ["N", 0.0, 0.5, 0.1779], ["N", 0.1667, 0.8333, 0.1779], ["N", 0.0, 0.0, 0.1779], ["N", 0.1667, 0.3333, 0.1779], ["N", 0.3333, 0.6667, 0.1779], ["N", 0.3333, 0.1667, 0.1779], ["N", 0.5, 0.5, 0.1779], ["N", 0.6667, 0.8333, 0.1779], ["N", 0.5, 0.0, 0.1779], ["N", 0.6667, 0.3333, 0.1779], ["N", 0.8333, 0.6667, 0.1779], ["N", 0.8333, 0.1667, 0.1779], ["Ga", 0.0, 0.5, 0.2191], ["Ga", 0.1667, 0.8333, 0.2191], ["Ga", 0.0, 0.0, 0.2191], ["Ga", 0.1667, 0.3333, 0.2191], ["Ga", 0.3333, 0.6667, 0.2191], ["Ga", 0.3333, 0.1667, 0.2191], ["Ga", 0.5, 0.5, 0.2191], ["Ga", 0.6667, 0.8333, 0.2191], ["Ga", 0.5, 0.0, 0.2191], ["Ga", 0.6667, 0.3333, 0.2191], ["Ga", 0.8333, 0.6667, 0.2191], ["Ga", 0.8333, 0.1667, 0.2191], ["N", 0.1667, 0.6667, 0.2326], ["N", 0.3333, 1.0, 0.2326], ["N", 0.1667, 0.1667, 0.2326], ["N", 0.3333, 0.5, 0.2326], ["N", 0.5, 0.8333, 0.2326], ["N", 0.5, 0.3333, 0.2326], ["N", 0.6667, 0.6667, 0.2326], ["N", 0.8333, 1.0, 0.2326], ["N", 0.6667, 0.1667, 0.2326], ["N", 0.8333, 0.5, 0.2326], ["N", 0.0, 0.8333, 0.2326], ["N", 1.0, 0.3333, 0.2326], ["H", 0.3333, 1.0, 0.2541], ["H", 0.1667, 0.1667, 0.2541], ["H", 0.3333, 0.5, 0.2541], ["H", 0.5, 0.8333, 0.2541], ["H", 0.6667, 0.6667, 0.2541], ["H", 0.6667, 0.1667, 0.2541], ["H", 0.8333, 0.5, 0.2541], ["H", 0.0, 0.8333, 0.2541], ["H", 1.0, 0.3333, 0.2541], ["O", 0.0158, 0.6264, 0.8554], ["O", 0.2785, 0.0198, 0.8702], ["Si", 0.354, 0.0905, 0.6987], ["O", 0.8557, 0.6459, 0.6322], ["La", 0.1037, 0.8452, 0.943], ["N", 0.8239, 0.1715, 0.9598], ["La", 0.5728, 0.909, 0.7511], ["Si", 0.0525, 0.5625, 0.7004], ["Si", 0.6922, 0.5511, 0.7433], ["N", 0.4843, 0.2062, 0.6762], ["O", 0.3312, 0.4903, 0.785], ["La", 0.319, 0.3213, 0.6653], ["O", 0.4931, 0.7645, 0.708], ["O", 0.3625, 0.9493, 0.7062], ["N", 0.4906, 0.816, 0.8931], ["Si", 0.5427, 0.6477, 0.7053], ["La", 0.1601, 0.8177, 0.7429], ["O", 0.9057, 0.4393, 0.6866], ["O", 0.3431, 0.8157, 0.7709], ["La", 0.8937, 0.2408, 0.7751], ["O", 0.805, 0.0766, 0.7402], ["La", 0.9942, 0.0648, 0.7205], ["O", 0.0655, 0.7252, 0.7909], ["O", 0.0433, 0.9278, 0.8445], ["O", 0.4601, 0.3381, 0.9058], ["O", 0.0145, 0.9119, 0.7486], ["La", 0.2367, 0.2284, 0.9301], ["O", 0.2035, 0.0434, 0.6819], ["O", 0.8716, 0.0154, 0.6741], ["O", 0.8243, 0.3422, 0.8509], ["La", 0.2378, 0.6484, 0.8769], ["O", 0.9516, 0.135, 0.8142], ["O", 0.0973, 0.226, 0.7608], ["N", 0.5845, 0.686, 0.8511], ["Si", 0.1339, 0.0228, 0.8719], ["O", 0.5746, 0.4486, 0.7659], ["O", 0.3377, 0.1609, 0.7272], ["O", 0.4168, 0.676, 0.6338], ["O", 0.7936, 0.5155, 0.8871], ["La", 0.3338, 0.3508, 0.7451], ["O", 0.1661, 0.3338, 0.6321], ["O", 0.8738, 0.448, 0.7927], ["N", 0.8085, 0.6535, 0.8138], ["O", 0.133, 0.2662, 0.6936], ["O", 0.3396, 0.7643, 0.8312], ["La", 0.606, 0.933, 0.8292], ["La", 0.0236, 0.3857, 0.9392], ["O", 0.3607, 0.1762, 0.6276], ["La", 0.9509, 0.9229, 0.7937], ["O", 0.2035, 0.0608, 0.7967], ["La", 0.0305, 0.8452, 0.6578], ["La", 0.3367, 0.7845, 0.6699], ["O", 0.1708, 0.3268, 0.9623], ["O", 0.5283, 0.0308, 0.9593], ["O", 0.0008, 0.4448, 0.8916], ["Si", 0.8958, 0.6061, 0.7911], ["La", 0.9915, 0.2994, 0.6655], ["O", 0.4073, 0.488, 0.7063], ["La", 0.2124, 0.6065, 0.7973], ["La", 0.7136, 0.4736, 0.6689], ["N", 0.6921, 0.8339, 0.6291], ["La", 0.9725, 0.2319, 0.8654], ["O", 0.6478, 0.8241, 0.9599], ["La", 0.8434, 0.7251, 0.8622], ["La", 0.2117, 0.2662, 0.8118], ["O", 0.0004, 0.9875, 0.9593], ["La", 0.6646, 0.4935, 0.9316], ["Si", 0.5692, 0.6761, 0.6429], ["O", 0.7623, 0.9406, 0.8731], ["O", 0.2384, 0.8097, 0.9118], ["Si", 0.6176, 0.7852, 0.8814], ["O", 0.078, 0.7208, 0.693], ["O", 0.1682, 0.5525, 0.6797], ["O", 0.9754, 0.9904, 0.6275], ["O", 0.0823, 0.5672, 0.7338], ["O", 0.1821, 0.4296, 0.8416], ["O", 0.4918, 0.5038, 0.9588], ["La", 0.2724, 0.9386, 0.8238], ["O", 0.6772, 0.1762, 0.9152], ["O", 0.1887, 0.8168, 0.6322], ["Si", 0.9039, 0.4809, 0.8711], ["O", 0.4875, 0.0206, 0.6322], ["O", 0.5132, 0.0723, 0.8418], ["O", 0.6685, 0.7078, 0.9052], ["O", 0.2885, 0.0922, 0.9595], ["Si", 0.4914, 0.165, 0.6425], ["La", 0.6398, 0.2908, 0.8194], ["N", 0.6211, 0.6541, 0.6746], ["N", 0.1816, 0.601, 0.9672], ["O", 0.4598, 0.3633, 0.827], ["O", 0.1725, 0.1848, 0.8662], ["O", 0.6924, 0.477, 0.7148], ["O", 0.6772, 0.3148, 0.9609], ["O", 0.6606, 0.8411, 0.7896], ["O", 0.5313, 0.5225, 0.6281], ["O", 0.6426, 0.6695, 0.734], ["O", 0.6652, 0.1173, 0.7917], ["La", 0.5709, 0.6007, 0.8039], ["O", 0.8455, 0.6272, 0.7586], ["Si", 0.8322, 0.9832, 0.6413], ["La", 0.4557, 0.0134, 0.8991], ["La", 0.4077, 0.4383, 0.8709], ["O", 0.2913, 0.5006, 0.9058], ["O", 0.0497, 0.9521, 0.9011], ["O", 0.833, 0.1254, 0.6289], ["Si", 0.6769, 0.1706, 0.9495], ["La", 0.8311, 0.9802, 0.9305], ["La", 0.4281, 0.6708, 0.9398], ["O", 0.6401, 0.2976, 0.6295], ["O", 0.0113, 0.2019, 0.9114], ["O", 0.8737, 0.6653, 0.9582]]}, "structure_after_r2scan": {"lattice_angstrom": [[9.567, 5.524, 0.0], [-9.567, 5.524, 0.0], [0.0, 0.0, 47.408]], "sites_fractional": [["Ga", 0.0042, 0.5032, 0.5851], ["Ga", 0.1745, 0.8347, 0.5944], ["Ga", 0.0005, 0.002, 0.59], ["Ga", 0.1697, 0.3362, 0.594], ["Ga", 0.3497, 0.6679, 0.5954], ["Ga", 0.3358, 0.1684, 0.5895], ["Ga", 0.5072, 0.5022, 0.5908], ["Ga", 0.6732, 0.8369, 0.5903], ["Ga", 0.5009, 0.0032, 0.5937], ["Ga", 0.6665, 0.3322, 0.5916], ["Ga", 0.8358, 0.6674, 0.595], ["Ga", 0.8317, 0.1636, 0.5901], ["N", 0.1776, 0.6673, 0.5803], ["N", 0.3349, 0.9995, 0.5781], ["N", 0.1685, 0.1704, 0.5785], ["N", 0.337, 0.5007, 0.5791], ["N", 0.5026, 0.8377, 0.5792], ["N", 0.5045, 0.3364, 0.5771], ["N", 0.6739, 0.669, 0.5776], ["N", 0.8363, 0.0023, 0.5759], ["N", 0.6668, 0.1665, 0.5782], ["N", 0.8345, 0.4999, 0.5788], ["N", 0.0053, 0.8334, 0.5798], ["N", 0.0013, 0.3334, 0.5786], ["Ga", 0.1711, 0.6695, 0.5373], ["Ga", 0.3337, 0.9995, 0.5373], ["Ga", 0.1669, 0.1675, 0.5372], ["Ga", 0.3338, 0.5005, 0.5378], ["Ga", 0.5, 0.8344, 0.5378], ["Ga", 0.5007, 0.3343, 0.5366], ["Ga", 0.6681, 0.667, 0.5371], ["Ga", 0.8333, 0.9996, 0.5359], ["Ga", 0.6656, 0.1659, 0.5372], ["Ga", 0.8313, 0.5003, 0.5368], ["Ga", 0.0005, 0.8327, 0.5381], ["Ga", 0.0004, 0.3316, 0.5366], ["N", 0.0, 0.5, 0.5235], ["N", 0.1667, 0.8333, 0.5235], ["N", 0.0, 0.0, 0.5235], ["N", 0.1667, 0.3333, 0.5235], ["N", 0.3333, 0.6667, 0.5235], ["N", 0.3333, 0.1667, 0.5235], ["N", 0.5, 0.5, 0.5235], ["N", 0.6667, 0.8333, 0.5235], ["N", 0.5, 0.0, 0.5235], ["N", 0.6667, 0.3333, 0.5235], ["N", 0.8333, 0.6667, 0.5235], ["N", 0.8333, 0.1667, 0.5235], ["Ga", 0.0, 0.5, 0.4823], ["Ga", 0.1667, 0.8333, 0.4823], ["Ga", 0.0, 0.0, 0.4823], ["Ga", 0.1667, 0.3333, 0.4823], ["Ga", 0.3333, 0.6667, 0.4823], ["Ga", 0.3333, 0.1667, 0.4823], ["Ga", 0.5, 0.5, 0.4823], ["Ga", 0.6667, 0.8333, 0.4823], ["Ga", 0.5, 0.0, 0.4823], ["Ga", 0.6667, 0.3333, 0.4823], ["Ga", 0.8333, 0.6667, 0.4823], ["Ga", 0.8333, 0.1667, 0.4823], ["N", 0.1667, 0.6667, 0.4688], ["N", 0.3333, 1.0, 0.4688], ["N", 0.1667, 0.1667, 0.4688], ["N", 0.3333, 0.5, 0.4688], ["N", 0.5, 0.8333, 0.4688], ["N", 0.5, 0.3333, 0.4688], ["N", 0.6667, 0.6667, 0.4688], ["N", 0.8333, 1.0, 0.4688], ["N", 0.6667, 0.1667, 0.4688], ["N", 0.8333, 0.5, 0.4688], ["N", 0.0, 0.8333, 0.4688], ["N", 1.0, 0.3333, 0.4688], ["Ga", 0.1667, 0.6667, 0.4275], ["Ga", 0.3333, 1.0, 0.4275], ["Ga", 0.1667, 0.1667, 0.4275], ["Ga", 0.3333, 0.5, 0.4275], ["Ga", 0.5, 0.8333, 0.4275], ["Ga", 0.5, 0.3333, 0.4275], ["Ga", 0.6667, 0.6667, 0.4275], ["Ga", 0.8333, 1.0, 0.4275], ["Ga", 0.6667, 0.1667, 0.4275], ["Ga", 0.8333, 0.5, 0.4275], ["Ga", 0.0, 0.8333, 0.4275], ["Ga", 1.0, 0.3333, 0.4275], ["N", 0.0, 0.5, 0.414], ["N", 0.1667, 0.8333, 0.414], ["N", 0.0, 0.0, 0.414], ["N", 0.1667, 0.3333, 0.414], ["N", 0.3333, 0.6667, 0.414], ["N", 0.3333, 0.1667, 0.414], ["N", 0.5, 0.5, 0.414], ["N", 0.6667, 0.8333, 0.414], ["N", 0.5, 0.0, 0.414], ["N", 0.6667, 0.3333, 0.414], ["N", 0.8333, 0.6667, 0.414], ["N", 0.8333, 0.1667, 0.414], ["Ga", 0.0, 0.5, 0.3727], ["Ga", 0.1667, 0.8333, 0.3727], ["Ga", 0.0, 0.0, 0.3727], ["Ga", 0.1667, 0.3333, 0.3727], ["Ga", 0.3333, 0.6667, 0.3727], ["Ga", 0.3333, 0.1667, 0.3727], ["Ga", 0.5, 0.5, 0.3727], ["Ga", 0.6667, 0.8333, 0.3727], ["Ga", 0.5, 0.0, 0.3727], ["Ga", 0.6667, 0.3333, 0.3727], ["Ga", 0.8333, 0.6667, 0.3727], ["Ga", 0.8333, 0.1667, 0.3727], ["N", 0.1667, 0.6667, 0.3592], ["N", 0.3333, 1.0, 0.3592], ["N", 0.1667, 0.1667, 0.3592], ["N", 0.3333, 0.5, 0.3592], ["N", 0.5, 0.8333, 0.3592], ["N", 0.5, 0.3333, 0.3592], ["N", 0.6667, 0.6667, 0.3592], ["N", 0.8333, 1.0, 0.3592], ["N", 0.6667, 0.1667, 0.3592], ["N", 0.8333, 0.5, 0.3592], ["N", 0.0, 0.8333, 0.3592], ["N", 1.0, 0.3333, 0.3592], ["H", 0.3333, 1.0, 0.3377], ["H", 0.1667, 0.1667, 0.3377], ["H", 0.3333, 0.5, 0.3377], ["H", 0.5, 0.8333, 0.3377], ["H", 0.6667, 0.6667, 0.3377], ["H", 0.6667, 0.1667, 0.3377], ["H", 0.8333, 0.5, 0.3377], ["H", 0.0, 0.8333, 0.3377], ["H", 1.0, 0.3333, 0.3377], ["Ga", 0.0195, 0.514, 0.9998], ["Ga", 0.1672, 0.8345, 0.0097], ["Ga", 0.9944, 0.0019, 0.9977], ["Ga", 0.1649, 0.3318, 0.0004], ["Ga", 0.3069, 0.6572, 0.0008], ["Ga", 0.3232, 0.1544, 0.9965], ["Ga", 0.4924, 0.4999, 0.9982], ["Ga", 0.6584, 0.829, 0.9979], ["Ga", 0.4999, 0.9989, 0.9993], ["Ga", 0.6647, 0.3306, 0.0005], ["Ga", 0.8304, 0.6614, 0.9967], ["Ga", 0.8298, 0.1682, 0.9987], ["N", 0.1614, 0.6711, 0.0199], ["N", 0.3361, 0.0011, 0.0142], ["N", 0.1633, 0.1624, 0.013], ["N", 0.3291, 0.5003, 0.0139], ["N", 0.4882, 0.8259, 0.0121], ["N", 0.4927, 0.3289, 0.0111], ["N", 0.666, 0.6643, 0.0119], ["N", 0.8271, 0.9977, 0.0125], ["N", 0.6626, 0.1648, 0.0145], ["N", 0.8372, 0.4991, 0.0117], ["N", 0.9962, 0.833, 0.0119], ["N", 0.9989, 0.3351, 0.0133], ["Ga", 0.1664, 0.6653, 0.0587], ["Ga", 0.337, 0.0033, 0.0555], ["Ga", 0.1664, 0.1661, 0.0539], ["Ga", 0.3331, 0.4998, 0.0545], ["Ga", 0.4984, 0.8323, 0.0537], ["Ga", 0.4983, 0.3328, 0.0533], ["Ga", 0.6664, 0.6664, 0.0534], ["Ga", 0.8321, 0.9999, 0.0536], ["Ga", 0.6669, 0.1667, 0.0548], ["Ga", 0.8347, 0.5002, 0.0536], ["Ga", 0.9963, 0.8331, 0.0547], ["Ga", 0.9995, 0.3332, 0.0542], ["N", 0.0, 0.5, 0.0683], ["N", 0.1667, 0.8333, 0.0683], ["N", 0.0, 0.0, 0.0683], ["N", 0.1667, 0.3333, 0.0683], ["N", 0.3333, 0.6667, 0.0683], ["N", 0.3333, 0.1667, 0.0683], ["N", 0.5, 0.5, 0.0683], ["N", 0.6667, 0.8333, 0.0683], ["N", 0.5, 0.0, 0.0683], ["N", 0.6667, 0.3333, 0.0683], ["N", 0.8333, 0.6667, 0.0683], ["N", 0.8333, 0.1667, 0.0683], ["Ga", 0.0, 0.5, 0.1096], ["Ga", 0.1667, 0.8333, 0.1096], ["Ga", 0.0, 0.0, 0.1096], ["Ga", 0.1667, 0.3333, 0.1096], ["Ga", 0.3333, 0.6667, 0.1096], ["Ga", 0.3333, 0.1667, 0.1096], ["Ga", 0.5, 0.5, 0.1096], ["Ga", 0.6667, 0.8333, 0.1096], ["Ga", 0.5, 0.0, 0.1096], ["Ga", 0.6667, 0.3333, 0.1096], ["Ga", 0.8333, 0.6667, 0.1096], ["Ga", 0.8333, 0.1667, 0.1096], ["N", 0.1667, 0.6667, 0.1231], ["N", 0.3333, 1.0, 0.1231], ["N", 0.1667, 0.1667, 0.1231], ["N", 0.3333, 0.5, 0.1231], ["N", 0.5, 0.8333, 0.1231], ["N", 0.5, 0.3333, 0.1231], ["N", 0.6667, 0.6667, 0.1231], ["N", 0.8333, 1.0, 0.1231], ["N", 0.6667, 0.1667, 0.1231], ["N", 0.8333, 0.5, 0.1231], ["N", 0.0, 0.8333, 0.1231], ["N", 1.0, 0.3333, 0.1231], ["Ga", 0.1667, 0.6667, 0.1643], ["Ga", 0.3333, 1.0, 0.1643], ["Ga", 0.1667, 0.1667, 0.1643], ["Ga", 0.3333, 0.5, 0.1643], ["Ga", 0.5, 0.8333, 0.1643], ["Ga", 0.5, 0.3333, 0.1643], ["Ga", 0.6667, 0.6667, 0.1643], ["Ga", 0.8333, 1.0, 0.1643], ["Ga", 0.6667, 0.1667, 0.1643], ["Ga", 0.8333, 0.5, 0.1643], ["Ga", 0.0, 0.8333, 0.1643], ["Ga", 1.0, 0.3333, 0.1643], ["N", 0.0, 0.5, 0.1779], ["N", 0.1667, 0.8333, 0.1779], ["N", 0.0, 0.0, 0.1779], ["N", 0.1667, 0.3333, 0.1779], ["N", 0.3333, 0.6667, 0.1779], ["N", 0.3333, 0.1667, 0.1779], ["N", 0.5, 0.5, 0.1779], ["N", 0.6667, 0.8333, 0.1779], ["N", 0.5, 0.0, 0.1779], ["N", 0.6667, 0.3333, 0.1779], ["N", 0.8333, 0.6667, 0.1779], ["N", 0.8333, 0.1667, 0.1779], ["Ga", 0.0, 0.5, 0.2191], ["Ga", 0.1667, 0.8333, 0.2191], ["Ga", 0.0, 0.0, 0.2191], ["Ga", 0.1667, 0.3333, 0.2191], ["Ga", 0.3333, 0.6667, 0.2191], ["Ga", 0.3333, 0.1667, 0.2191], ["Ga", 0.5, 0.5, 0.2191], ["Ga", 0.6667, 0.8333, 0.2191], ["Ga", 0.5, 0.0, 0.2191], ["Ga", 0.6667, 0.3333, 0.2191], ["Ga", 0.8333, 0.6667, 0.2191], ["Ga", 0.8333, 0.1667, 0.2191], ["N", 0.1667, 0.6667, 0.2326], ["N", 0.3333, 1.0, 0.2326], ["N", 0.1667, 0.1667, 0.2326], ["N", 0.3333, 0.5, 0.2326], ["N", 0.5, 0.8333, 0.2326], ["N", 0.5, 0.3333, 0.2326], ["N", 0.6667, 0.6667, 0.2326], ["N", 0.8333, 1.0, 0.2326], ["N", 0.6667, 0.1667, 0.2326], ["N", 0.8333, 0.5, 0.2326], ["N", 0.0, 0.8333, 0.2326], ["N", 1.0, 0.3333, 0.2326], ["H", 0.3333, 1.0, 0.2541], ["H", 0.1667, 0.1667, 0.2541], ["H", 0.3333, 0.5, 0.2541], ["H", 0.5, 0.8333, 0.2541], ["H", 0.6667, 0.6667, 0.2541], ["H", 0.6667, 0.1667, 0.2541], ["H", 0.8333, 0.5, 0.2541], ["H", 0.0, 0.8333, 0.2541], ["H", 1.0, 0.3333, 0.2541], ["O", 0.9759, 0.6249, 0.8556], ["O", 0.235, 0.9999, 0.8703], ["Si", 0.3479, 0.1008, 0.6983], ["O", 0.8519, 0.6512, 0.6328], ["La", 0.0718, 0.8326, 0.9414], ["N", 0.8117, 0.1781, 0.9597], ["La", 0.5311, 0.9394, 0.7513], ["Si", 0.034, 0.5854, 0.7033], ["Si", 0.6472, 0.5311, 0.7443], ["N", 0.4827, 0.2143, 0.6767], ["O", 0.2917, 0.494, 0.7825], ["La", 0.3018, 0.3173, 0.6659], ["O", 0.4755, 0.7705, 0.7085], ["O", 0.3529, 0.9586, 0.7068], ["N", 0.4601, 0.8198, 0.8908], ["Si", 0.5175, 0.6479, 0.7058], ["La", 0.1306, 0.8613, 0.7425], ["O", 0.8922, 0.4437, 0.6924], ["O", 0.3036, 0.8533, 0.7713], ["La", 0.8561, 0.2479, 0.7791], ["O", 0.7643, 0.094, 0.7419], ["La", 0.9405, 0.0775, 0.7214], ["O", 0.0277, 0.7499, 0.7888], ["O", 0.0047, 0.9241, 0.8435], ["O", 0.4222, 0.3222, 0.9065], ["O", 0.9634, 0.9223, 0.7476], ["La", 0.2016, 0.2045, 0.9297], ["O", 0.2019, 0.0527, 0.6798], ["O", 0.8518, 0.0274, 0.6742], ["O", 0.7903, 0.3387, 0.8487], ["La", 0.2007, 0.6457, 0.8739], ["O", 0.9148, 0.134, 0.8154], ["O", 0.0595, 0.2388, 0.7599], ["N", 0.5454, 0.6867, 0.8488], ["Si", 0.0959, 0.0127, 0.8712], ["O", 0.5336, 0.4306, 0.7678], ["O", 0.3179, 0.1657, 0.7263], ["O", 0.4137, 0.6832, 0.6343], ["O", 0.7468, 0.5029, 0.8846], ["La", 0.2934, 0.3538, 0.7436], ["O", 0.1613, 0.3495, 0.6323], ["O", 0.8755, 0.4722, 0.7923], ["N", 0.7693, 0.6511, 0.8127], ["O", 0.1111, 0.2748, 0.6932], ["O", 0.2932, 0.7602, 0.8278], ["La", 0.5558, 0.9268, 0.8295], ["La", 0.0175, 0.3924, 0.9377], ["O", 0.3616, 0.1859, 0.6276], ["La", 0.9129, 0.9271, 0.7946], ["O", 0.1621, 0.0645, 0.7946], ["La", 0.0255, 0.8535, 0.6574], ["La", 0.3441, 0.8008, 0.6706], ["O", 0.1572, 0.3212, 0.9621], ["O", 0.5165, 0.029, 0.9605], ["O", 0.96, 0.4415, 0.8914], ["Si", 0.8649, 0.6148, 0.7899], ["La", 0.9853, 0.3259, 0.6653], ["O", 0.376, 0.4922, 0.7036], ["La", 0.176, 0.6233, 0.7878], ["La", 0.7043, 0.4832, 0.6718], ["N", 0.6901, 0.8411, 0.6298], ["La", 0.9448, 0.2333, 0.8653], ["O", 0.6335, 0.8246, 0.9598], ["La", 0.8051, 0.719, 0.861], ["La", 0.1802, 0.2736, 0.8113], ["O", 0.9812, 0.9865, 0.9589], ["La", 0.629, 0.4788, 0.9304], ["Si", 0.5659, 0.6834, 0.644], ["O", 0.7376, 0.9173, 0.8768], ["O", 0.2109, 0.7999, 0.9125], ["Si", 0.5787, 0.7747, 0.8802], ["O", 0.016, 0.7231, 0.6966], ["O", 0.1488, 0.5876, 0.6805], ["O", 0.972, 0.0047, 0.6284], ["O", 0.0863, 0.6063, 0.7359], ["O", 0.1512, 0.4181, 0.845], ["O", 0.4788, 0.5078, 0.9597], ["La", 0.2343, 0.9398, 0.8216], ["O", 0.6513, 0.1662, 0.915], ["O", 0.1872, 0.8236, 0.6327], ["Si", 0.8644, 0.4746, 0.8697], ["O", 0.4881, 0.0305, 0.6328], ["O", 0.4748, 0.076, 0.8425], ["O", 0.5937, 0.6674, 0.9037], ["O", 0.2685, 0.0812, 0.9602], ["Si", 0.492, 0.1758, 0.643], ["La", 0.5954, 0.2938, 0.8196], ["N", 0.6104, 0.6624, 0.6765], ["N", 0.1727, 0.5983, 0.9682], ["O", 0.4208, 0.3654, 0.8274], ["O", 0.1409, 0.1766, 0.8671], ["O", 0.6427, 0.4537, 0.7159], ["O", 0.6565, 0.3112, 0.9608], ["O", 0.5946, 0.8414, 0.7882], ["O", 0.5304, 0.5303, 0.6293], ["O", 0.5951, 0.6467, 0.7359], ["O", 0.6215, 0.1268, 0.7911], ["La", 0.5307, 0.6044, 0.802], ["O", 0.8041, 0.6154, 0.7575], ["Si", 0.8258, 0.996, 0.6413], ["La", 0.4241, 0.0134, 0.8983], ["La", 0.375, 0.4379, 0.8721], ["O", 0.2509, 0.5017, 0.9064], ["O", 0.0112, 0.9413, 0.9006], ["O", 0.8278, 0.1376, 0.6286], ["Si", 0.6605, 0.1692, 0.9491], ["La", 0.8082, 0.9827, 0.9295], ["La", 0.4067, 0.6716, 0.9378], ["O", 0.6417, 0.3088, 0.6305], ["O", 0.987, 0.1999, 0.9115], ["O", 0.8501, 0.6532, 0.9578]]}, "definitions": "The barrier for holes is the channel's valence edge less the insulator's, and that for electrons is the insulator's conduction edge less the channel's. By our own rule, the glass's valence edge passes over one filled level for every 20 anions, which in oxides usually puts it 0.2 to 0.7 eV under the highest, and with nitrogen can put it further. Its conduction edge passes over up to as many empty levels that are spread over fewer than ten atoms.", "run_times": ["r²SCAN and HSE06 on the channel's crystal (4 atoms): 11 s on 16 vCPUs (Intel Xeon).", "melt, quench and vibrations of the glass with PET-MAD, 6 runs (103 atoms): 1,411 to 2,425 s each on 4 vCPUs (AMD EPYC).", "r²SCAN relaxation of the glass in the DFT code, 6 runs (103 atoms): 121 to 479 s each on 16 vCPUs (AMD EPYC).", "levels of the glass in the DFT code, once with HSE06 and twice with dielectric-dependent PBE0, 6 runs (103 atoms): 259 to 692 s each on 16 vCPUs (AMD EPYC, Intel Xeon).", "melt and quench of the insulator on the channel with PET-MAD, 10 runs (279 atoms): 893 to 1,565 s each on 16 vCPUs (AMD EPYC, Intel Xeon).", "r²SCAN relaxation of the stack in the DFT code, 10 runs (369 atoms): 496 to 1,208 s each on 16 vCPUs (AMD EPYC, Intel Xeon)."]}